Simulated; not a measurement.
{"step": "CH3C(O)2CHC(CH2)O* → CH3C(O)2CHC(CH)O* + H*", "face": "Ru(10-11)", "about": "Part of a network of reactions for the thermal atomic layer deposition of Ru on itself. The slab was cut from the crystal at rev-vdW-DF2's lattice (a = 2.711, c = 4.276 Å), and is 6.5 Å thick, with its lowest 50% of atoms held. In rev-vdW-DF2 its surface energy is 10% above that of the lowest face that was tried, (0001). In rev-vdW-DF2's tests of this slab with Cl, CO and an adatom, a finer k-mesh than the energies' moved an energy of adsorption by up to 0.02 eV (1.0%), a wider cell (where the site was the same) by 0.008 eV (0.4%), and more held layers by 0.09 eV (4.8%), where the percentages are of those energies' mean size.", "method": "Plane-wave PAW DFT in our DFT code. rev-vdW-DF2 made the structures and vibrations, from starts that learned potentials proposed, and r²SCAN+rVV10, optB88-vdW and RPBE are single points on those structures. optB88-vdW is close kin to rev-vdW-DF2, so their agreement shows little, and RPBE has no dispersion, so it binds large fragments too weakly. A star marks what is adsorbed. Each fragment is alone in its cell on a clean face, where a film that grows is crowded and rough. Energies are electronic, with no zero-point energy unless they say so. The slab is Ru56, with its lowest 28 atoms held, in a cell of 0.93 nm² by 25 Å, with a dipole correction. Its k-mesh is 2×2 shifted for structures and 3×3 for energies, which are extrapolated from a Gaussian smearing of 0.2 eV. Each energy had a search for lower electronic states. rev-vdW-DF2's also tested for a magnet, and the other methods have spin only where it found one. Wavenumbers are with the slab held still, so by the reduced mass the stretch of a bond to one of its atoms is too low, by up to about half where that atom is much the lighter. Reactants and products are each at their lowest found, and apart, from runs that aren't among those timed here. Atoms count as bonded within 1.22 times the sum of their covalent radii plus 0.1 Å, and hollows of different stacking aren't told apart.", "search": "The learned potential PET-MAD began 18 scans and 40 guesses with the bonds half made, and refined the lowest, which it also tried at 24 other places. Another learned potential climbed from 32 copies of the lowest tops. DFT tried 4 of the lowest paths, and a lower one may exist. Moves between sites and conformers are taken to be faster than the step. One calculator jumped between all these structures, which is the likely cause of any warning on its trajectory's energy.", "known_errors": ["Against 15 barriers of small molecules on Ru, Rh, Ir and NiAl, derived from measurements (three are those of functionals that match molecular beams, one of them RPBE), the mean absolute error was 0.41 eV (46% of the mean size) in rev-vdW-DF2, 0.50 (55%) in r²SCAN+rVV10, 0.35 (39%) in optB88-vdW and 0.16 (18%) in RPBE. On average rev-vdW-DF2 put the 7 from the gas 0.56 eV (77%) too low, the 5 splittings on the surface 0.29 eV (31%) too low and the 3 recombinations 0.28 eV (22%) too high. In rev-vdW-DF2, 29 differences between them of over 0.2 eV (0.87 on average) were 58% off, and 86% had the right sign. So rev-vdW-DF2 missed our pass mark (0.2 eV and 25%, with differences under 50% off and 85% right in sign). RPBE met it. Trends between faces are barely tested. No measured case had a halogen, a precursor or a large ligand, or was on Mo or a silicide.", "A random 162 steps were searched again on PET-MAD alone, about three times as hard and from another seed. In rev-vdW-DF2 its top was over 0.1 eV lower (about 14% of a typical barrier) in 24, and that much higher in 11. Only 10 of the lower ones were converged saddles that lead to the products, and those were at most 0.5 eV lower.", "As a test of the program alone, VASP made r²SCAN+rVV10 single points on the same structures for 1099 steps of smaller fragments without spin. Its barriers differed from our DFT code's by a mean 0.004 eV (0.6% of their mean size), and by at most 0.03."], "outcome": "The top is a saddle that was converged on DFT's forces, with a negative curvature along its mode. DFT relaxations from its two sides gave the structures before and after it. Those could stop at 0.05 eV/Å, so either may be a shelf and no true minimum.", "top_above_the_reactants_eV": {"rev-vdW-DF2": 0.85, "r²SCAN+rVV10": 0.88, "optB88-vdW": 0.99, "RPBE": 1.07, "range": "0.22 eV, 23% of their mean size (0.14 eV without RPBE)"}, "reaction_energy_eV": {"rev-vdW-DF2": 0.06, "r²SCAN+rVV10": 0.01, "optB88-vdW": 0.23, "RPBE": 0.32, "range": "0.31 eV, 200% of their mean size (0.22 eV without RPBE)", "signs": "too near zero to tell"}, "rates": {"about": "By transition-state theory, at kT/h over the highest in free energy of the top and the two sides, with no tunnelling, diffusion or count of equivalent paths. Where two fragments meet, a constant is per site, and is to be multiplied by both coverages. The adsorbate's atoms vibrate harmonically on a rigid slab, with imaginary modes and those under 50 cm⁻¹ raised to that, which understates the entropy of what is loosely bound.", "°C": [200, 300, 400], "forward": {"rev-vdW-DF2_zero_point_change_to_the_top_eV": -0.19, "rev-vdW-DF2_prefactor_over_the_top_at_300_°C_per_s": "1.0e+13", "log10_rate_constant_per_s": {"rev-vdW-DF2": [5.9, 7.2, 8.1], "r²SCAN+rVV10": [5.6, 7.0, 7.9], "optB88-vdW": [4.4, 6.0, 7.1], "RPBE": [3.5, 5.2, 6.5], "range": [2.4, 2.0, 1.6], "range_without_RPBE": [1.5, 1.2, 1.0]}}, "backward": {"rev-vdW-DF2_zero_point_change_to_the_top_eV": -0.01, "rev-vdW-DF2_prefactor_over_the_top_at_300_°C_per_s": "1.9e+13", "log10_rate_constant_per_s": {"rev-vdW-DF2": [4.9, 6.4, 7.5], "r²SCAN+rVV10": [4.1, 5.8, 6.9], "optB88-vdW": [5.3, 6.7, 7.7], "RPBE": [5.4, 6.8, 7.8], "range": [1.3, 1.0, 0.9], "range_without_RPBE": [1.2, 0.9, 0.8]}}}, "in_rev-vdW-DF2": {"apart": {"CH3C(O)2CHC(CH2)O*": "C to 1 Ru (×2); O to 1 Ru; O to 2 Ru (×2)", "CH3C(O)2CHC(CH)O*": "C to 2 Ru; C to 1 Ru (×2); O to 2 Ru (×3)", "H*": "H to 3 Ru"}, "along_the_path": {"before": {"eV_against_the_top_on_the_structures_mesh": -0.41, "parting_C1–H2_Å": 1.14, "bonded": "C to 2 Ru; C to 1 Ru (×2); O to 1 Ru (×2); O to 2 Ru"}, "top": {"eV_against_the_top_on_the_structures_mesh": 0.0, "parting_C1–H2_Å": 1.61, "bonded": "C to 2 Ru; H to 1 Ru; C to 1 Ru (×2); O to 1 Ru (×2); O to 2 Ru"}, "after": {"eV_against_the_top_on_the_structures_mesh": -0.63, "parting_C1–H2_Å": 2.76, "bonded": "C to 2 Ru; H to 2 Ru; C to 1 Ru (×2); O to 2 Ru (×2); O to 1 Ru"}}, "at_the_top": {"bonds_to_the_slab_Å": {"C1–Ru(s)": [2.1, 2.12], "H2–Ru(s)": [1.67], "C4–Ru(s)": [2.29], "O5–Ru(s)": [2.09], "C6–Ru(s)": [2.17], "O13–Ru(s)": [2.01], "O14–Ru(s)": [2.06, 2.06]}, "own_bonds_Å": {"C1–C4": 1.49, "C4–O5": 1.37, "C4–C6": 1.44, "C6–C8": 1.53, "C8–C9": 1.52, "C8–O13": 1.38, "C8–O14": 1.49}, "bader_charge_e": -1.77, "bader_charges_e": {"C1": -0.27, "C4": 0.47, "O5": -0.99, "C6": -0.13, "C8": 0.93, "C9": 0.04, "O13": -1.0, "O14": -0.92}, "work_function_eV": {"clean": 5.2, "with_it": 4.66}, "d_band_centre_of_the_bonded_atoms_when_clean_eV": -1.38, "largest_move_of_a_slab_atom_Å": 0.18, "wavenumbers_cm-1": "885i 110 136 162 197 226 246 306 328 354 380 400 416 486 491 526 567 596 602 629 656 796 835 866 898 921 1029 1075 1099 1124 1136 1224 1328 1344 1421 1429 1793 2945 2955 2965 3032 3038", "structure_Å": "C1 0.00 0.00 1.58; H2 -0.11 -1.61 1.65; H3 -0.56 0.17 2.52; C4 1.45 0.33 1.64; O5 2.40 -0.66 1.63; C6 1.92 1.67 1.84; H7 2.93 1.74 2.28; C8 1.08 2.90 2.21; C9 0.82 3.03 3.71; H10 1.77 3.09 4.25; H11 0.25 2.16 4.07; H12 0.24 3.94 3.89; O13 1.74 4.02 1.75; O14 -0.26 2.83 1.57; Ru(s) -0.70 -1.33 0.11; Ru(s) -0.75 1.39 0.18; Ru(s) 1.90 1.43 -0.31; Ru(s) 1.94 -1.31 -0.31; Ru(s) 1.90 4.14 -0.25; Ru(s) -0.76 4.16 0.07"}}, "run_times": ["a search for a fragment's poses with the learned potential PET-MAD (70 atoms): 568 s on 16 vCPUs (AMD EPYC).", "a search for a step's saddles with the learned potential PET-MAD (70 atoms): 619 s on 16 vCPUs (Intel Xeon).", "rev-vdW-DF2 search for a saddle and its ends in our DFT code, with the learned potential PET-MAD choosing the steps, 2 runs (70 atoms): 418 to 580 s each on 16 vCPUs (AMD EPYC).", "rev-vdW-DF2 relaxation of a slab in our DFT code (56 atoms): 27 s on 16 vCPUs (AMD EPYC).", "rev-vdW-DF2 single point on a slab in our DFT code, with a search for lower electronic states, 3 runs (56 to 70 atoms): 19 to 386 s each on 16 vCPUs (AMD EPYC).", "r²SCAN+rVV10 single point on a slab in our DFT code, with a search for lower electronic states, 2 runs (56 to 70 atoms): 107 to 138 s each on 16 vCPUs (AMD EPYC).", "optB88-vdW single point on a slab in our DFT code, with a search for lower electronic states, 2 runs (56 to 70 atoms): 68 to 176 s each on 16 vCPUs (Intel Xeon).", "RPBE single point on a slab in our DFT code, with a search for lower electronic states, 2 runs (56 to 70 atoms): 29 to 47 s each on 16 vCPUs (AMD EPYC, Intel Xeon).", "searches for saddles and their ends with a learned potential, and not DFT (70 atoms): 17 s on one shared H100.", "rev-vdW-DF2 force constants of an adsorbate by finite differences in our DFT code, 3 runs (70 atoms): 284 to 1,640 s each on 16 vCPUs (AMD EPYC, Intel Xeon)."]}